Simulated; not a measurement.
{"formula": "La2Cu3Ga", "space_group": "Fmmm", "property": "surface energy and work function", "of": {"face": "(1 1 1)", "termination": "CuGa, with 2 La at 0.50 Å beneath it as cut"}, "method": {"name": "r²SCAN on a slab", "program": "dft", "known_error": "In our r²SCAN tests, work functions were 0.2 eV too low on average and up to 0.7 (37 faces of 16 crystals), and five elements' mean surface energies within 21% of measurement; compounds' are untested."}, "notes": ["The surface stress is rough: in our test on one face of a metal, it went from 0.8 to 1.9 N/m with the mesh and the thickness.", "The cut breaks 16.8 La–Cu (3.19 to 3.24 Å), 8.4 La–Ga (3.21 to 3.24 Å), 4.2 Cu–Ga (2.47 Å) and 2.1 La–La (3.99 Å) bonds per nm², for the two new faces together.", "The slab is bare and stoichiometric. A learned potential (PET-OMat) chose its cut and starting positions, from which r²SCAN relaxed it, with its middle held. A reconstruction may have been missed, and no other thickness was tried."], "values": {"surface_energy_J_per_m2": 0.95, "work_function_eV": 3.5, "tensile_surface_stress_averaged_over_directions_N_per_m": 1.2, "outer_atoms_move_out_from_slab_middle_A": {"Cu": -0.26, "Ga": -0.04}}, "structure": {"cell": {"a": 7.973, "b": 8.632, "c": 15.084}, "sites": [["La", "8f", 0.25, 0.25, 0.25], ["La", "8g", 0.2381, 0, 0], ["Cu", "8i", 0, 0, 0.1675], ["Cu", "16m", 0, 0.2482, 0.4173], ["Ga", "8i", 0, 0, 0.3353]], "relaxed_in": "r²SCAN", "starting_structure": "a calculated one from the Alexandria database", "slab": {"atoms": 24, "thickness_A": 10.9, "surface_cell": {"a": 5.88, "b": 8.53, "gamma": 108.5}}}, "ground_state": {"method": "r²SCAN", "program": "dft", "energy_above_hull_meV_per_atom": 37, "magnetic_order": "none"}, "notes_on_the_results": {"notes": ["Another cut of this face gives 0.96 J/m²."]}, "run_times": {"this_property": ["The learned potential PET-OMat, first guess at the structure, which DFT may not use (12 atoms): 12 s on 4 vCPUs (Intel Xeon).", "The learned potential PET-OMat, screening and relaxations of candidate slabs, 3 runs (at most 112 atoms): from 54 s (1 face) to 4.0 min (13 faces) on 16 vCPUs, summing to 6.1 min.", "r²SCAN relaxation in a fixed cell, 5 runs (cell with vacuum): from 3.6 min (24 atoms, 35 k-points, 4 steps) to 44 min (48 atoms, 28 k-points, 6 steps) on 16 vCPUs, summing to 91 min.", "r²SCAN single point, 9 runs: from 70 s (12 atoms, 784 k-points) to 17 min (48 atoms, 50 k-points, cell with vacuum) on 16 vCPUs, summing to 46 min.", "Together these used 38 vCPU-hours.", "These runs were for 5 cuts of its faces together."]}}